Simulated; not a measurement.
{"title": "A matched pair for the selective deposition of Ru: RuCpEt(CO)₂, with no inhibitor, on Cu(111) and on SiOCH", "precursor": "RuCpEt(CO)₂ [dicarbonyl(cyclopentadienyl)(ethyl)ruthenium]", "co-reactant": "H₂ [hydrogen]", "series": ["Selective deposition: each precursor, with no inhibitor, on two surfaces. The first is bare Cu(111), and the second is methylated amorphous SiO₂ (a model of SiOCH), with 2.8 Si–CH₃ and 1.4 OH per nm²"], "method": "Plane-wave PAW DFT, on periodic slabs. Learned potentials quenched any glass and proposed the poses and paths, and r²SCAN+rVV10 refined the lowest, so it gives the structures, bond lengths and charges. The other functionals' energies are single points on those structures, with hybrids only where the slab has a gap. A lower pose or path may exist, and only a few sorts of first reaction were searched.", "known_errors": "Such calculations failed our test of whether they predict a measured selectivity. A kinetic rule, which we fixed beforehand, turned their energies into a call of growth on one surface, on the other, or with no selectivity. It was right for 22 of 50 published cases (44%), where always saying “no selectivity” is right for 25. Of the 25 selective cases it got 6 and had 3 backwards, and it called 9 of the other 25 selective. Where all the functionals agreed it was right for 19 of 38. On 24 further cases it got 11, as does that same guess. This tests the slabs, the energies and that rule together, and says nothing of any one energy's accuracy. The simpler comparisons of rates that are given here weren't tested themselves, and neither they nor the methods' agreement should be read as a forecast of whether or where a film grows. Each surface is one small, ideal patch, which is taken to stay as it is. A rate is that of the most reactive site that was found, however scarce, so a face with few such sites can seem as reactive as one with many. Steps, grain boundaries, dirt, later reactions, the precursor's decomposition in the gas and the growth of nuclei are left out, so a ratio of first steps' rates isn't a film's selectivity. This method's transition states missed our check against measurements: r²SCAN+rVV10 put 18 of 19, mostly of small molecules on silicon and metals, lower against the gas than experiments do, and was off by 0.38 eV on average (76% of their mean size, or 3.7 decades in a rate at 250 °C), and rev-vdW-DF2 by 0.30 eV (59%). A second check judged r²SCAN+rVV10's mean errors by pass marks that we fixed beforehand. Its measurements are mostly of small molecules, and its desorptions mostly of weakly bound ones, near 200 K. The 55 free-energy barriers to desorption from metals were 22% off, mostly too high, which passes, but is no better than guessing one value for all (rev-vdW-DF2 was 30% off, mostly too low, and misses). Without Au and Ag r²SCAN+rVV10's error is 32%, which would miss. The 31 on bare oxides and graphite were 18% off, which passes (rev-vdW-DF2 was 29% off, and misses). The 20 prefactors of desorption were 1.5 decades off, mostly too high, which only just passes, but is no better than guessing one value for all. The 16 free-energy barriers to a first reaction on metals were 26% off, mostly too low, which misses (rev-vdW-DF2 was 26% off, mostly too low, and misses). The 14 free-energy barriers to a layer's decomposition on metals were 51% off, mostly too high, which misses, and is no better than guessing one value for all (rev-vdW-DF2 was 50% off, and misses). The worst was four times too high, in a perfect layer that left its fragments no free site, and 3 more layers gave no value. The 10 chances that a precursor reacts at a collision were 4.2 decades off, too high in 8, which misses, and is no better than guessing one value for all (rev-vdW-DF2 was 4.0 decades off, too high in 8, and misses). About half of those references are our estimates from the dose that saturates a face, whereas the calculation is for its best site. The 12 chances that H₂ or CH₄ reacts at a collision with a metal were 1.6 decades off, too high in 12, which passes (rev-vdW-DF2 was 1.0 decades off, too high in 10, and passes). The 43 full layers' densities were 27% off, which misses. On metals the outcome was right for 42 of 43 molecules that react on heating, and 18 of 27 that leave whole, which misses. Another 5 of its slowest cases hadn't ended. No rate was checked for a precursor of Mo, Ru or Hf, on a native oxide, or for any precursor on a layer. The SiOCH slab may not be in its lowest form. ", "definitions": "Energies are electronic ones, in eV, with no zero-point term. A binding energy, a top and a reaction energy count from the surface and the molecule apart, and are negative where they lie lower. A reaction's top is its highest saddle, or what stands in for one, and its products may lie higher still. Its barrier is that top above the whole molecule's bound state, as it's given. No barrier was searched between that state and the gas or a path's start, so the desorption barrier is taken as the binding's size. A reaction's values are those of the site where its path was followed, and its product may lie lower at another. A table of the fastest reaction's rates takes each method's own fastest at each temperature. A star marks what is bound to the surface, and ·H a molecule or ligand that has taken up a hydrogen.", "rates": {"about": "Rates are by transition-state theory, from each named method's energies on r²SCAN+rVV10's structures, with a value for each temperature. The spread is the range of the methods' logarithms. rev-vdW-DF2 and optB88-vdW are close kin, so their agreement shows little. Gases are ideal, with their translation, rigid rotation, symmetry number and spin. Calculated vibrations are r²SCAN+rVV10's harmonic ones, of the whole molecule and of the surface's light atoms that it engages. A small imaginary one counts as real, and any under 50 cm⁻¹ is raised to that. Estimated vibrations come from a rule of ours, which turns a gas's rigid motions into soft vibrations and is fitted to calculated ones, so their prefactors are only typical ones. On 919 calculated states, most of them outside that fit, it misses the free energy's thermal part by 12% on average (about 13-fold in a rate at 280 °C), and by far more with bulky ligands, so it's shifted to match a like calculated state where there is one. Every site is taken to cover 0.2 nm², to match the calculated one, to ignore its neighbours and to trap each molecule that strikes it while it's empty. Desorption follows from that by detailed balance. “At once” marks a constant over kT/h, about 10¹³ s⁻¹, where this theory fails and no spread is given. A reaction's rate is how fast an unreacted site is converted for good, if that were its only reaction. A product can fall back until its by-product leaves, or until a further step uses it up, which is assumed to take a second. Only the time that a site spends unreacted is counted, so a rate can exceed that step's. An H atom that splits off an arriving molecule on a metal is assumed not to return. The rate includes the wait for a molecule, so it can't exceed the collisions, and methods that all reach that limit may still differ on the barrier. Tunnelling, other conformers and a weakly bound molecule's free gliding are left out, so the spread isn't the whole error. These are single steps on an ideal face, and not rates of growth.", "celsius": [150, 250, 350], "pressures_Pa": {"precursor": 10, "co-reactant": 100}}, "surfaces": {"Cu(111)": {"is": "bare Cu(111)", "work_function_eV": {"r²SCAN+rVV10": 4.93}}, "SiOCH": {"is": "methylated amorphous SiO₂ (a model of SiOCH), with 2.8 Si–CH₃ and 1.4 OH per nm²", "note": "This is one patch of 1.5 nm² of one glass, whose sites differ from each other and from other patches'. It has strained small rings, and hollows about 5 Å deep. Its methyls are all on top, where a real low-k film also has them inside, and often pores.", "slab's_band_edges_from_the_vacuum_eV": {"r²SCAN+rVV10": {"highest_filled": -7.73, "lowest_empty": -1.43}, "HSE06-D3(BJ)": {"highest_filled": -8.57, "lowest_empty": -1.24}}}}, "precursor_on_the_clean_surfaces": {"SiOCH": {"cell": "1.45 nm², 109 atoms before the gas, 1×1 k-points and 540 eV", "doubts": ["Some of these results are doubtful; see the notes after them."], "whole_molecule": {"held_by": "1 hydrogen bond between its O and the face's H", "shortest_distances_Å": {"its O to the face's H": 1.98}, "bader_charge_of_the_bound_molecule_e": 0.0, "binding_energy_eV": {"r²SCAN+rVV10": -0.77, "rev-vdW-DF2": -0.7, "optB88-vdW": -0.99, "HSE06-D3(BJ)": -0.85, "ωB97M-V": -0.78, "spread": "0.29 eV (38%)"}, "vibrations": "calculated", "desorption": {"log10_prefactor_per_second_at_250_C": 18.4, "log10_rate_constant_per_second": {"r²SCAN+rVV10": [10.6, 12.1, 13.1], "rev-vdW-DF2": [11.4, 12.8, "at once"], "optB88-vdW": [8.0, 10.0, 11.3], "HSE06-D3(BJ)": [9.6, 11.3, 12.4], "ωB97M-V": [10.4, 12.0, 13.0], "spread": [3.4, 2.8, null]}}}, "fastest_reaction_by_r²SCAN+rVV10_at_250_C": {"equation": "O–H* + RuCpEt(CO)₂ → O–RuEt(CO)₂* + CpH", "sort": "exchange of its C₅H₅ with the face's O–H", "lengths_at_its_top_Å": {"O–H, parting": 1.29, "H–C, forming": 1.33, "Ru–O, forming": 2.11}, "barrier_eV": {"r²SCAN+rVV10": 1.29, "rev-vdW-DF2": 1.29, "optB88-vdW": 1.25, "HSE06-D3(BJ)": 1.37, "ωB97M-V": 1.6, "spread": "0.35 eV (27%)"}, "top_eV": {"r²SCAN+rVV10": 0.52, "rev-vdW-DF2": 0.6, "optB88-vdW": 0.27, "HSE06-D3(BJ)": 0.53, "ωB97M-V": 0.83, "spread": "0.56 eV (108%)"}, "reaction_energy_with_the_by_product_in_the_gas_eV": {"r²SCAN+rVV10": 1.24, "rev-vdW-DF2": 1.18, "optB88-vdW": 0.94, "HSE06-D3(BJ)": 1.18, "ωB97M-V": 1.43, "spread": "0.49 eV (40%)"}, "desorption_barrier_of_the_by_product_eV": {"r²SCAN+rVV10": 1.05, "rev-vdW-DF2": 0.92, "optB88-vdW": 1.09, "HSE06-D3(BJ)": 1.02, "ωB97M-V": 1.12, "spread": "0.20 eV (19%)"}, "vibrations": "calculated", "log10_prefactor_per_second_at_250_C": 12.8}, "other_reactions": [{"equation": "O–H* + RuCpEt(CO)₂ → O–Ru(C₅H₅)(CO)₂* + C₂H₆", "doubts": ["Some of these results are doubtful; see the notes after them."], "r²SCAN+rVV10": {"top_eV": 0.84, "reaction_energy_with_the_by_product_in_the_gas_eV": -0.51}, "notes_on_the_results": {"doubts": ["Another proposed path, which might be lower, came to nothing in DFT."]}}, {"equation": "RuCpEt(CO)₂ → Ru(C₅H₅)Et(CO)* + CO", "r²SCAN+rVV10": {"top_eV": 1.37, "reaction_energy_with_the_by_product_in_the_gas_eV": 1.57}}], "notes_on_the_results": {"doubts": ["D3's coefficients for Ru switch near these structures, by a step of about 0.09 eV for each such atom, so HSE06-D3(BJ)'s values are less sure."]}}}, "co_reactant_on_the_clean_surface": {"Cu(111)": {"cell": "0.88 nm², 64 atoms before the gas, 4×4 k-points and 510 eV", "whole_molecule": {"held_by": "no bond or hydrogen bond, going by distances", "shortest_distances_Å": {"its H to the face's Cu": 2.99}, "bader_charge_of_the_bound_molecule_e": -0.01, "binding_energy_eV": {"r²SCAN+rVV10": -0.04, "rev-vdW-DF2": -0.04, "optB88-vdW": -0.06, "spread": "0.02 eV"}, "vibrations": "calculated", "desorption": {"log10_prefactor_per_second_at_250_C": 11.4, "log10_rate_constant_per_second": {"r²SCAN+rVV10": [11.9, 11.8, 11.7], "rev-vdW-DF2": [12.0, 11.9, 11.8], "optB88-vdW": [11.8, 11.7, 11.6], "spread": [0.2, 0.2, 0.2]}}}, "fastest_reaction_by_r²SCAN+rVV10_at_250_C": {"equation": "H₂ → H* + H*", "doubts": ["Some of these results are doubtful; see the notes after them."], "sort": "scission of its H–H bond", "lengths_at_its_top_Å": {"H–H, parting": 0.91}, "bader_charge_of_the_gas's_atoms_at_its_end_e": -0.6, "barrier_eV": {"r²SCAN+rVV10": 0.37, "rev-vdW-DF2": 0.57, "optB88-vdW": 0.68, "spread": "0.31 eV (84%)"}, "top_eV": {"r²SCAN+rVV10": 0.33, "rev-vdW-DF2": 0.53, "optB88-vdW": 0.62, "spread": "0.29 eV (88%)"}, "reaction_energy_eV": {"r²SCAN+rVV10": -0.73, "rev-vdW-DF2": -0.38, "optB88-vdW": -0.28, "spread": "0.45 eV (62%)"}, "vibrations": "calculated", "log10_prefactor_per_second_at_250_C": 9.6, "notes_on_the_results": {"doubts": ["By r²SCAN+rVV10 at 250 °C its H could return within a second, so its rate holds only if that H is carried off.", "Its reaction energy is that of a lower form of the product, to which no way was calculated."]}}, "log10_rate_of_the_fastest_reaction_per_site_per_second": {"r²SCAN+rVV10": [0.7, 1.4, 1.8], "rev-vdW-DF2": [-1.7, -0.6, 0.2], "optB88-vdW": [-2.8, -1.5, -0.6], "spread": [3.5, 2.9, 2.4]}}}, "co_reactant_on_what_the_precursor_leaves_at_250_C": {"SiOCH": {"the_fragment": "It's the product of O–H* + RuCpEt(CO)₂ → O–RuEt(CO)₂* + CpH. The fragment is taken as given. By r²SCAN+rVV10 at 250 °C and 10 Pa it forms at 10^-8.1 s⁻¹ for each site. An atom that is called the face's may be the fragment's.", "cell": "1.45 nm², 120 atoms before the gas, 1×1 k-points and 540 eV", "doubts": ["Some of these results are doubtful; see the notes after them."], "whole_molecule": {"held_by": "2 bonds between its H and the face's Ru", "shortest_distances_Å": {"its H to the face's Ru": 1.67}, "its_most_stretched_bond": "H–H, by 24%", "bader_charge_of_the_bound_molecule_e": 0.04, "binding_energy_eV": {"r²SCAN+rVV10": -0.07, "rev-vdW-DF2": 0.06, "optB88-vdW": 0.08, "HSE06-D3(BJ)": -0.09, "ωB97M-V": -0.33, "spread": "0.41 eV"}, "vibrations": "calculated", "desorption": {"log10_rate_constant_per_second": {"r²SCAN+rVV10": ["at once", "at once", "at once"], "rev-vdW-DF2": ["at once", "at once", "at once"], "optB88-vdW": ["at once", "at once", "at once"], "HSE06-D3(BJ)": ["at once", "at once", "at once"], "ωB97M-V": [12.4, 13.0, "at once"]}}}, "fastest_reaction_by_r²SCAN+rVV10_at_250_C": {"equation": "RuEt(CO)₂* + H₂ → RuH(CO)₂* + C₂H₆", "sort": "transfer of its hydrogen to the fragment's Et", "lengths_at_its_top_Å": {"H–H, parting": 1.34, "Ru–C, parting": 2.12, "H–C, forming": 2.21, "Ru–H, forming": 1.59}, "barrier_eV": {"r²SCAN+rVV10": 0.06, "rev-vdW-DF2": 0.05, "optB88-vdW": 0.05, "HSE06-D3(BJ)": 0.11, "ωB97M-V": 0.11, "spread": "0.06 eV"}, "top_eV": {"r²SCAN+rVV10": -0.01, "rev-vdW-DF2": 0.1, "optB88-vdW": 0.13, "HSE06-D3(BJ)": 0.02, "ωB97M-V": -0.23, "spread": "0.36 eV"}, "reaction_energy_with_the_by_product_in_the_gas_eV": {"r²SCAN+rVV10": -0.64, "rev-vdW-DF2": -0.57, "optB88-vdW": -0.54, "HSE06-D3(BJ)": -0.81, "ωB97M-V": -0.8, "spread": "0.27 eV (42%)"}, "desorption_barrier_of_the_by_product_eV": {"r²SCAN+rVV10": 0.35, "rev-vdW-DF2": 0.21, "optB88-vdW": 0.28, "HSE06-D3(BJ)": 0.29, "ωB97M-V": 0.39, "spread": "0.18 eV (51%)"}, "vibrations": "calculated", "log10_prefactor_per_second_at_250_C": 12.4}, "log10_rate_of_the_fastest_reaction_per_site_per_second": {"r²SCAN+rVV10": [2.5, 2.5, 2.6], "rev-vdW-DF2": [1.2, 1.5, 1.7], "optB88-vdW": [0.8, 1.2, 1.4], "HSE06-D3(BJ)": [2.2, 2.3, 2.4], "ωB97M-V": [5.1, 4.6, 4.3], "spread": [4.3, 3.4, 2.9]}, "notes_on_the_results": {"doubts": ["The bound molecule has a bond far longer than in the gas (H–H, by 24%), so it's only loosely called whole."]}}}, "comparison": {"about": "These are calculated steps on ideal slabs, and no forecast of whether or where a film grows, even where the methods agree. A rule that we built on such steps called 22 of 50 published cases of selective deposition rightly (44%), where always saying “no selectivity” gets 25. What follows comes from the same states as the rates above. The precursor's uptake is how often an empty site gains it for at least a second. Where the bound molecule stays that long, every collision is assumed to count, less any that a calculated saddle before that state turns back. Otherwise it's the collisions times the chance of its likeliest reaction that leaves its central atom there. It has a range where a product can fall back or carry that atom off, or where the whole molecule, if it ignored its neighbours, would fill most sites but leaves within a second, as the further step that uses that state up takes a second or no time. Where r²SCAN+rVV10 has a by-product leave within that second, its calculated exit is the further step, and gives no range.", "log10_of_the_precursor's_uptake_on_Cu(111)_over_that_on_SiOCH": {"r²SCAN+rVV10": ["12.3 to 15.0", "6.8 to 12.2", "5.2 to 10.0"], "rev-vdW-DF2": ["5.5 to 10.3", "3.8 to 7.4", "1.8 to 5.8"], "optB88-vdW": ["4.9 to 8.2", "2.9 to 5.6", "0.2 to 4.0"], "spread": [7.4, 6.6, 6.0]}, "at_250_C": "By r²SCAN+rVV10, on Cu(111) the precursor is taken up by reacting (RuCpEt(CO)₂ → Ru(C₅H₅)(CO)₂* + Et*), at about 10^-1 s⁻¹, or at about 10^4 s⁻¹ if the product of another path (RuCpEt(CO)₂ → Ru(C₅H₅)Et(CO)* + CO*), which can fall back, is used up at once. On Cu(111) that reaction may have an easier way than the one that is given, so the rate may be too low. On SiOCH the precursor is taken up by reacting (O–H* + RuCpEt(CO)₂ → O–RuEt(CO)₂* + CpH), at about 10^-8 s⁻¹. Its calculated uptake is at least tenfold faster on Cu(111) by all 3 methods."}, "run_times": {"about": "Measured hours of all the calculations that this pair draws on, most of which other records share. A card is a GPU.", "programs": ["dft", "dft", "PET-MAD-S 1.6.0", "dft-python", "simple-dftd3 1.7"], "r²SCAN+rVV10": {"core_hours": 1211.16, "card_hours": 0.31}, "rev-vdW-DF2": {"core_hours": 53.79}, "optB88-vdW": {"core_hours": 52.46}, "HSE06-D3(BJ)": {"core_hours": 4.26, "card_hours": 0.06}, "ωB97M-V": {"core_hours": 43.46, "card_hours": 0.15}, "searches, and other runs": {"core_hours": 334.96, "card_hours": 0.19}}}